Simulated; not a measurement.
{"property": "formation energy and charge levels of a defect in a 2D semiconductor or insulator", "host": "monolayer GeSe (puckered)", "formula": "GeSe", "defect": "I on a site of Se", "symbol": "I_Se", "series": ["Atoms on a site of Se, in monolayer GeSe, with what is put in changing", "Monolayers with I on the site of an anion, with the host changing"], "method": "Plane-wave PAW DFT in our DFT code, on a free-standing monolayer that repeats only in its plane, with no symmetry and no vibrations. r²SCAN+rVV10 made 76 rough relaxations in a cell of 48 sites at one k-point, from different sites, remade bonds, random moves and net spins, and from the lowest neutral shapes among 120 relaxations in a learned potential. The search had no starts from the learned potential PET-MAD. In 3,051 other cases its starts gave a neutral form over 0.1 eV (4% of a typical gap) below the other first starts' in 1.0%, and such a form of another defect in 2.4%. That test covered only neutral states. r²SCAN+rVV10 relaxed the lowest few at each charge in the main cell of 100 sites at Γ, and HSE06, which has no dispersion here, relaxed the lowest few of those, and each charge's shape at the next. r²SCAN+rVV10 also tried HSE06's lowest. rev-vdW-DF2 relaxed only r²SCAN+rVV10's lowest, or failing that HSE06's. Each of these three functionals has its own lattice, which is held. Forces were brought under 0.025 eV/Å. The charges from −2 to +2 were tried. The screened hybrid is a single point on HSE06's structure. It is r²SCAN with a share of exact exchange that follows the sheet's calculated screening, from 8% at short range to 100% at long range. Spin–orbit coupling is only in the values that name it, which are single points with any moment along the normal. Each listed charge's lowest state in the main cell was tested by our DFT code's search for lower electronic states. A charged cell is corrected to a lone defect by our own form of the dielectric-slab correction (after Komsa and others, Phys. Rev. X 4, 031044), with r²SCAN+rVV10's static polarisabilities and the far atoms' potentials.", "lab_check_and_known_error": "This kind missed its lab check for levels, sites and ionisation energies, and passed it for the type of doping. The levels were measured by tunnelling in Mo and W dichalcogenides on substrates, while these sheets are free, and are themselves uncertain by 0.1 to 0.35 eV. With spin–orbit shifts added, HSE06's one-electron levels missed 21 measured depths by 0.30 eV on average (14% of the gap, against a mark of 10%), mostly by being shallower, and ordered 87% of clearly different pairs rightly. Its charge transition levels missed 12 by 0.29 eV (15%), the screened hybrid's by 0.27 (14%), and both ordered only 55% rightly. HSE06 had the measured type of doping in 24 of 26 cases, and the site, shape or spin in 10 of 14, some of them measured on thicker crystals, and two hosts' ionisation energies missed by 3% on average. Before doubtful measurements were set aside those were 25 of 29, 10 of 15 and, for three hosts, 6%. No formation energy was checked against a measurement. In r²SCAN+rVV10, and mostly in Mo and W dichalcogenides, a cell about twice as large moved formation energies and levels by 0.02 eV on average (under 1% of the mean energy or gap), though a shallow carrier's can move by 0.2. In that functional VASP repeated 49 formation energies to 0.02 eV on average (0.7% of their mean size), and 99 levels to under 0.01 eV (0.3% of the gap). In 59 cases from across this kind, a search with three times the starts found an HSE06 state that was over 0.1 eV lower (4% of a typical gap) at 10 of 195 charges, by up to 0.85 eV, though at none in a Mo or W dichalcogenide.", "definitions": "A defect counts as named while its guests stay near their sites and no other atom leaves its own by most of a bond. Other defects of the same atoms, such as swaps, weren't searched in full. Charge transition levels are thermodynamic, between the lowest shapes and spins found at each charge, and include the weakly screened energy of charging a sheet in vacuum. Of the band gaps, only the screened hybrid's and G₀W₀'s have that energy too, so a level just beyond another method's edge (a negative depth) can be inside a free sheet's gap. The screened hybrid's depths can be a few tenths of an eV too large, as its gap is mostly wider than G₀W₀'s and lacks spin–orbit coupling. A substrate or a dielectric would narrow the gap, and make donors and acceptors shallower. A carrier spreads over the cell if its mean weight on the outer half of the atoms is over 60% of that on all. A charge that is only such a carrier isn't counted, and a method that doesn't hold a charge has no value for its levels. A defect that is positive at mid-gap acts as a donor, and one that is negative as an acceptor, while a neutral one may still be a deep trap. There two charges are given where a level lies within 0.1 eV, and a neutral defect's spread carrier counts as given up. The screening length is 2π times the in-plane polarisability. One-electron levels are Kohn–Sham eigenvalues above that method's valence band, aligned by the far atoms with no charge correction. They're among the ten bands on either side of the last filled one, less those that spread over the cell. Without spin or spin–orbit coupling each holds two electrons. HSE06's solid reservoirs have r²SCAN+rVV10's cells, which are scaled to its own minimum unless they hold layers, chains or molecules. In a limit that is rich in one of the host's elements, the monolayer sets the other's, and no further compound is considered. A method in which the monolayer is unstable against its elements has no such limits. Heights count from the bent sheet, and nearest atoms are in Å from the defect's middle, with z along the normal. Moments are Hirshfeld's. A small v is a vacancy.", "notes": ["I_Se(0) ended with another shape in rev-vdW-DF2 than it started with.", "I_Se(-1) ended with another shape in rev-vdW-DF2 than it started with.", "At the charge +2, r²SCAN+rVV10 didn't hold a further hole at the defect.", "In r²SCAN+rVV10 the level to the charge -2 lies well inside the conduction band, and isn't listed."], "host_values": {"lattice_constants_Å": {"HSE06": [3.798, 4.605], "r²SCAN+rVV10": [3.765, 4.633], "rev-vdW-DF2": [3.96, 4.285]}, "bonds_in_HSE06_Å": {"Ge–Se": [2.52, 2.57]}, "band_gap_eV": {"HSE06": 1.91, "screened hybrid": 2.65, "r²SCAN+rVV10": 1.61, "rev-vdW-DF2": 1.19, "r²SCAN+rVV10 with spin–orbit coupling": 1.57, "G₀W₀ from r²SCAN, on HSE06's structure": 2.65}, "valence_band_from_the_vacuum_eV": {"HSE06": -5.12, "screened hybrid": -5.51, "r²SCAN+rVV10": -4.99, "rev-vdW-DF2": -4.71, "r²SCAN+rVV10 with spin–orbit coupling": -4.97}, "static_screening_length_in_r²SCAN+rVV10_Å": 46.0, "carriers_trapped_by_the_perfect_sheet": {"about": "In the same cells and methods, the sheet with no defect was searched for a pair of holes or of electrons that traps itself, from joined atoms and broken bonds, and in HSE06 for a single carrier, from a few distortions. A positive depth means that they are lower trapped than in the band, and a negative one that the state is metastable. No barrier to trapping was calculated, and none of this was checked against a measurement.", "states": [{"carriers": "an electron", "structure_in_HSE06": "No bond is made or broken. The largest moment is 0.23 μB, on Ge.", "transition": "(0/-1)", "below_the_conduction_band_eV": {"HSE06": -0.34, "screened hybrid": 0.04}}, {"carriers": "two electrons", "structure_in_HSE06": "Of the host's atoms, these have drawn together: Ge–Ge from 3.94 to 2.61 Å, Ge–Se from 3.45 to 2.61 Å and Ge–Se from 3.45 to 2.74 Å. Of the host's atoms, these have drawn apart: Ge–Se from 2.57 to 3.12 Å, Ge–Se from 2.57 to 3.16 Å and Ge–Se from 2.57 to 3.47 Å. The sheet bends by 0.3 Å across the cell.", "transition": "(0/-2)", "below_the_conduction_band_eV": {"HSE06": -0.17, "screened hybrid": 0.22, "r²SCAN+rVV10": -0.33}}]}, "formation_energy_eV_per_formula_unit": {"HSE06": -0.36, "r²SCAN+rVV10": -0.17, "rev-vdW-DF2": -0.29}}, "formation_energy_when_neutral_eV": {"from solid I (Cmce) and solid Se (P3_121)": {"HSE06": 1.38, "r²SCAN+rVV10": 1.39, "rev-vdW-DF2": 1.32}, "on the two limits": "They are lower bounds, since a guest's own compounds with the host's elements may form first, which can raise them by several eV.", "Ge-rich, with I from solid I (Cmce)": {"HSE06": 1.02, "r²SCAN+rVV10": 1.22, "rev-vdW-DF2": 1.02}, "Se-rich, with I from solid I (Cmce)": {"HSE06": 1.38, "r²SCAN+rVV10": 1.39, "rev-vdW-DF2": 1.32}}, "charge_with_the_Fermi_level_at_mid_gap": {"HSE06": "+1", "screened hybrid": "+1 or 0", "r²SCAN+rVV10": "+1 or 0", "rev-vdW-DF2": "+1"}, "charges_stable_within_the_gap": {"HSE06": [1, 0, -1], "screened hybrid": [1, 0, -1]}, "charge_transition_levels": [{"transition": "(+1/0)", "from_the_vacuum_eV": {"HSE06": -4.04, "screened hybrid": -4.15, "r²SCAN+rVV10": -4.19, "rev-vdW-DF2": -3.9, "r²SCAN+rVV10 with spin–orbit coupling": -4.2}, "above_the_valence_band_eV": {"HSE06": 1.08, "screened hybrid": 1.36, "r²SCAN+rVV10": 0.8, "rev-vdW-DF2": 0.81, "r²SCAN+rVV10 with spin–orbit coupling": 0.77}, "below_the_conduction_band_eV": {"HSE06": 0.83, "screened hybrid": 1.29, "r²SCAN+rVV10": 0.81, "rev-vdW-DF2": 0.38, "r²SCAN+rVV10 with spin–orbit coupling": 0.79}}, {"transition": "(0/-1)", "from_the_vacuum_eV": {"HSE06": -3.98, "screened hybrid": -3.99, "r²SCAN+rVV10": -3.98, "rev-vdW-DF2": -4.03, "r²SCAN+rVV10 with spin–orbit coupling": -3.98}, "above_the_valence_band_eV": {"HSE06": 1.14, "screened hybrid": 1.52, "r²SCAN+rVV10": 1.01, "rev-vdW-DF2": 0.68, "r²SCAN+rVV10 with spin–orbit coupling": 0.99}, "below_the_conduction_band_eV": {"HSE06": 0.77, "screened hybrid": 1.13, "r²SCAN+rVV10": 0.6, "rev-vdW-DF2": 0.51, "r²SCAN+rVV10 with spin–orbit coupling": 0.58}}], "agreement_of_the_methods": "HSE06, r²SCAN+rVV10 and rev-vdW-DF2 agree on the sign of the formation energy from the elements, and span 0.07 eV, or 5% of the largest. HSE06, screened hybrid, r²SCAN+rVV10 and rev-vdW-DF2 agree on its charge at mid-gap, though a level lies close to there. From the vacuum, the 4 functionals' (+1/0) levels span 0.29 eV, or 15% of HSE06's gap. From the vacuum, the 4 functionals' (0/-1) levels span 0.05 eV, or 3% of HSE06's gap.", "states": [{"charge": 1, "method": "HSE06", "net_spin_μB": 0, "structure": "One I lies 0.38 Å outwards and 0.07 Å sideways from a site of Se, with 3 Ge at 2.85 and 2.99 (×2) Å.", "Bader_charges_e": ["I -0.38"], "one_electron_levels_in_the_gap_eV": {"HSE06": [], "r²SCAN+rVV10 with spin–orbit coupling": []}, "charge_correction_eV": 0.59, "nearest_atoms": ["I 0.00 0.00 1.63", "Ge 0.00 -0.66 -1.14", "Ge -2.20 2.00 1.34", "Ge 2.19 2.00 1.34", "Ge 1.92 -3.02 1.41", "Ge -1.92 -3.02 1.41", "Se -1.90 -2.31 -1.03", "Se 1.90 -2.31 -1.03", "Se 1.90 2.27 -1.11", "Se -1.90 2.27 -1.11", "Se -3.87 0.10 1.24", "Se 3.87 0.10 1.24"], "next_states_found": [{"higher_by_eV": {"HSE06": 0.33}, "net_spin_μB": 0, "structure": "One Ge lies 1.05 Å inwards and 1.28 Å sideways from a site of Ge, with 2 Se at 2.43 and 2.45 Å, 1 I at 2.61 Å and 1 Ge at 2.64 Å. One I lies 1.32 Å outwards and 1.07 Å sideways from a site of Se, with 2 Ge at 2.61 and 3.05 Å. From it, that site's other neighbours are 1 Ge at 4.63 Å. Those two sites are 2.57 Å apart. The sheet bends by 0.4 Å across the cell."}]}, {"charge": 0, "method": "HSE06", "net_spin_μB": 1, "structure": "One Ge lies 0.90 Å inwards and 0.90 Å sideways from a site of Ge, with 2 Se at 2.53 and 2.56 Å and 1 Ge at 2.71 Å. One I lies 1.65 Å outwards and 0.35 Å sideways from a site of Se, with 1 Ge at 2.74 Å. From it, that site's other neighbours are 1 Ge at 4.48 Å. Those two sites are 2.57 Å apart. The sheet bends by 0.4 Å across the cell.", "largest_moments_μB": ["Ge 0.36", "Ge 0.32", "Se 0.05", "I 0.05"], "Bader_charges_e": ["Ge +0.57", "I -0.45"], "one_electron_levels_in_the_gap_eV": {"HSE06": ["0.04: up, filled, 56% on Ge, 37% on Se, 7% on I", "1.14: down, empty, 74% on Ge, 21% on Se, 5% on I"], "r²SCAN+rVV10 with spin–orbit coupling": ["0.12: filled", "0.86: empty"]}, "nearest_atoms": ["Ge -0.61 0.32 0.36", "I 1.07 -0.65 2.93", "Se -2.90 -0.72 0.85", "Se -1.16 1.83 -1.61", "Ge 0.54 -1.32 -1.47", "Ge 2.95 1.11 2.00", "Se 2.49 1.36 -0.52", "Se 2.47 -2.76 -0.77", "Se -3.05 3.87 1.07", "Se 0.66 3.93 1.19", "Ge -1.19 -3.58 1.13", "Ge 2.55 -3.65 1.60", "Ge -3.09 -1.42 -1.56", "Ge -4.80 1.05 1.08", "Ge 0.89 3.28 -1.23", "Se 4.68 -0.72 1.53"], "next_states_found": [{"higher_by_eV": {"HSE06": 0.12}, "net_spin_μB": 1, "structure": "One I lies 0.76 Å outwards and 0.11 Å sideways from a site of Se, with 2 Ge at 2.84 Å. From it, that site's other neighbours are 1 Ge at 3.77 Å."}, {"higher_by_eV": {"HSE06": 0.14}, "net_spin_μB": 1, "structure": "One I lies 0.39 Å outwards and 0.10 Å sideways from a site of Se, with 2 Ge at 2.81 and 2.89 Å. From it, that site's other neighbours are 1 Ge at 3.45 Å. The sheet bends by 0.3 Å across the cell."}]}, {"charge": -1, "method": "HSE06", "net_spin_μB": 0, "structure": "One Ge lies 0.59 Å inwards and 0.88 Å sideways from a site of Ge, with 2 Se at 2.60 and 2.62 Å and 1 Ge at 2.72 Å. One I lies 1.93 Å outwards and 0.59 Å sideways from a site of Se, with 1 Ge at 2.70 Å. From it, that site's other neighbours are 1 Ge at 4.67 Å. Those two sites are 2.57 Å apart. The sheet bends by 0.5 Å across the cell.", "Bader_charges_e": ["Ge +0.42", "I -0.49"], "one_electron_levels_in_the_gap_eV": {"HSE06": ["0.56: filled, 78% on Ge, 19% on Se"], "r²SCAN+rVV10 with spin–orbit coupling": ["0.62 (×2): filled"]}, "charge_correction_eV": 0.66, "nearest_atoms": ["Ge -1.11 0.69 0.80", "I 0.85 -0.35 3.37", "Ge 0.03 -0.74 -1.21", "Se -1.61 2.02 -1.38", "Se -3.43 -0.51 0.99", "Ge 2.60 1.40 2.29", "Se 2.03 1.65 -0.22", "Se 1.99 -2.40 -0.61", "Ge -1.62 -3.10 1.02", "Se -3.51 4.23 1.17", "Se 0.19 4.31 1.31", "Ge 2.10 -3.35 1.69", "Ge -5.25 1.28 1.23", "Ge 0.42 3.50 -1.07", "Ge -3.57 -1.04 -1.44", "Se 4.28 -0.43 1.67"]}], "lowest_neutral_shapes_of_the_search": [{"method": "r²SCAN+rVV10, roughly, in the small cell", "above_the_lowest_eV": 0.0, "net_spin_μB": 1, "structure": "One I lies 0.69 Å outwards and 0.09 Å sideways from a site of Se, with 2 Ge at 2.83 Å. From it, that site's other neighbours are 1 Ge at 3.72 Å."}, {"method": "r²SCAN+rVV10, roughly, in the small cell", "above_the_lowest_eV": 0.02, "net_spin_μB": 1, "structure": "One Ge lies 0.98 Å inwards and 0.91 Å sideways from a site of Ge, with 2 Se at 2.55 Å, 1 Ge at 2.70 Å and 1 I at 3.10 Å. One I lies 1.51 Å outwards and 0.30 Å sideways from a site of Se, with 2 Ge at 2.77 and 3.10 Å. From it, that site's other neighbours are 1 Ge at 4.36 Å. Those two sites are 2.57 Å apart. The sheet bends by 0.3 Å across the cell."}, {"method": "r²SCAN+rVV10, roughly, in the small cell", "above_the_lowest_eV": 0.14, "net_spin_μB": 1, "structure": "One I lies 0.37 Å outwards and 0.09 Å sideways from a site of Se, with 2 Ge at 2.83 and 2.85 Å. From it, that site's other neighbours are 1 Ge at 3.37 Å."}, {"method": "r²SCAN+rVV10, roughly, in the small cell", "above_the_lowest_eV": 0.37, "net_spin_μB": 1, "structure": "One I lies 1.02 Å outwards and 0.64 Å sideways from a site of Se, with 1 Ge at 2.82 Å. From it, that site's other neighbours are 2 Ge at 3.38 and 3.41 Å. The sheet bends by 0.2 Å across the cell."}], "run_times": ["r²SCAN+rVV10 single point in our DFT code (48 atoms): 20 s on 4 vCPUs (AMD EPYC).", "r²SCAN+rVV10 rough relaxations of the search, up to eight in turn, in our DFT code, 16 runs (48 atoms): 92 to 4,116 s each on 4 vCPUs (AMD EPYC 9755).", "relaxations with a learned potential, and not DFT (48 atoms): 5 s on one shared H100.", "r²SCAN+rVV10 single point in our DFT code, 5 runs (100 atoms): 39 to 231 s each on 16 vCPUs (AMD EPYC, AMD EPYC 9755, Intel Xeon 6975P-C).", "r²SCAN+rVV10 relaxation in our DFT code, 11 runs (100 atoms): 170 to 599 s each on 16 vCPUs (AMD EPYC 9755).", "HSE06 single point in our DFT code (100 atoms): 10 s on one H200.", "HSE06 relaxation in our DFT code, 9 runs (100 atoms): 13 to 32 s each on one H100.", "HSE06 search for a lower electronic state in our DFT code, 3 runs (100 atoms): 32 to 42 s each on one H100.", "r²SCAN+rVV10 search for a lower electronic state in our DFT code, 3 runs (100 atoms): 232 to 452 s each on 16 vCPUs (AMD EPYC 9755, Intel Xeon 6975P-C).", "screened hybrid single point in our DFT code (100 atoms): 30 s on one H200.", "screened hybrid single point with a search for a lower electronic state in our DFT code, 3 runs (100 atoms): 43 to 100 s each on one H100.", "rev-vdW-DF2 single point in our DFT code (100 atoms): 35 s on 16 vCPUs (AMD EPYC).", "rev-vdW-DF2 relaxation with a search for a lower electronic state in our DFT code, 3 runs (100 atoms): 130 to 573 s each on 16 vCPUs (AMD EPYC 9755).", "r²SCAN+rVV10 spin–orbit single point in our DFT code (100 atoms): 13 s on one H200.", "r²SCAN+rVV10 spin–orbit single point with a search for a lower electronic state in our DFT code, 3 runs (100 atoms): 14 to 37 s each on one H100."]}